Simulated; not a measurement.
{"formula": "MnCr2Se2S2", "space_group": "F-43m", "property": "band gap", "method": {"name": "HSE06, without phonons or spin–orbit coupling", "program": "dft", "known_error": "In our tests on 44 magnetic insulators of 3d metals, HSE06 missed the measured gap, mostly an edge of absorption, by 0.7 eV on average, and was usually too wide."}, "notes": ["The least direct gap is taken within one spin.", "HSE06 can open a false gap in a magnetic chalcogenide, pnictide or intermetallic compound of V, Cr, Fe, Co or Ni that is really a metal, or make a real gap far too wide: in one of our tests three times the measured one.", "The remaining notes are on the crystal's structure and ground state.", "r²SCAN can choose the wrong magnetic order, or give one to a crystal that really has none."], "values": {"band_gap_eV": 1.5, "gap_type": "indirect", "valence_top_at": "Γ", "conduction_bottom_at": "X", "least_direct_gap_eV": 2.03, "least_direct_gap_at": "X"}, "structure": {"cell": {"a": 10.378}, "sites": [["Mn", "4a", 0, 0, 0], ["Mn", "4c", 0.25, 0.25, 0.25], ["Cr", "16e", 0.6203, 0.6203, 0.6203], ["Se", "16e", 0.8642, 0.8642, 0.8642], ["S", "16e", 0.3864, 0.3864, 0.3864]], "relaxed_in": "r²SCAN", "starting_structure": "a calculated one from the Materials Project"}, "ground_state": {"method": "r²SCAN", "program": "dft", "energy_above_hull_meV_per_atom": 11, "band_gap_eV": 0.97, "magnetic_order": "ferrimagnetic"}, "notes_on_the_results": {"notes": ["Both edges belong to the majority spin."]}, "run_times": {"this_property": ["HSE06 single point with band energies (14 atoms, 3×3×3 k-mesh, bands at 3 k-points, spin-polarised): 70 s on 16 vCPUs (AMD EPYC)."]}}